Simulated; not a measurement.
{"formula": "PrAuBi2", "space_group": "P4/nmm", "property": "plasma frequency and Fermi velocity", "method": {"name": "r²SCAN+rVV10", "program": "Our DFT code and BoltzTraP2 26.3.1", "known_error": "In our tests on 28 metals, its plasma frequencies missed the measured ones by 13% in the median and were mostly too high, most of all in the magnets Fe and FeSn, at 1.7 and 2.6 times the measured."}, "notes": ["BoltzTraP2 interpolated the bands from 600 irreducible k-points. The sums over the Fermi surface are at 300 K, without spin–orbit coupling. The plasma frequency is Drude's, unscreened. All electrons are taken to have one mean free path λ, which isn't calculated. Correlations that make electrons heavier are left out.", "The remaining notes are on the crystal's structure and ground state.", "Pr is calculated as trivalent, with its 4f electrons held in the core, so their moment and levels are left out. Its PAW file is pslibrary's, regenerated with an added f projector that was set by agreement with VASP.", "The ground state's values with spin–orbit coupling are our DFT code's without it, plus the changes that VASP finds in r²SCAN, since our DFT code can't add it with our PAW files that hold 4f electrons in the core."], "structure": {"origin_choice": 2, "cell": {"a": 4.633, "c": 10.088}, "sites": [["Pr", "2c", 0.25, 0.25, 0.238], ["Au", "2a", 0.75, 0.25, 0], ["Bi", "2b", 0.75, 0.25, 0.5], ["Bi", "2c", 0.25, 0.25, 0.8166]], "relaxed_in": "r²SCAN+rVV10", "starting_structure": "a calculated one from the Materials Project"}, "values": {"plasma_frequency_eV": 4.81, "rms_fermi_velocity_1e5_m_per_s": 8.56, "resistivity_times_mean_free_path_1e-16_ohm_m2": 20.8, "lowest_plasma_frequency_eV": 3.24, "highest_plasma_frequency_eV": 5.42, "resistivity_times_mean_free_path_along_best_axis_1e-16_ohm_m2": 17.6, "resistivity_times_mean_free_path_along_worst_axis_1e-16_ohm_m2": 32.8}, "ground_state": {"method": "r²SCAN+rVV10", "program": "our DFT code", "energy_above_hull_meV_per_atom": 52, "magnetic_order_without_4f_moments": "none"}, "notes_on_the_results": {"notes": ["The plasma frequency is 5.42 eV in the ab plane and 3.24 along c, with a root mean square of 4.81. On their own k-mesh, these sums have 0.33 states per eV and atom at the Fermi level.", "The resistivity times λ is 17.6 × 10⁻¹⁶ Ω m² in the ab plane and 32.8 along c, with a harmonic mean of 20.8."]}, "run_times": {"this_property": ["Our DFT code, r²SCAN+rVV10 single point with band energies (8 atoms, 196 k-points, bands at 50 k-points): 16 s on 4 vCPUs (AMD EPYC).", "Our DFT code, r²SCAN+rVV10 single point with band energies, 6 runs (8 atoms, 196 k-points): from 10 s (bands at 105 k-points) to 21 s (bands at 320 k-points) on 16 vCPUs (AMD EPYC), summing to 95 s.", "BoltzTraP2, band interpolation and Boltzmann transport, 4 runs (8 atoms, 5 bands): from 5 s (50 irreducible k-points) to 8 s (600 irreducible k-points) on 4 vCPUs (AMD EPYC), summing to 27 s.", "Together these used 28 vCPU-minutes."]}}